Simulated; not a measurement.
{"formula": "PaPdP2", "space_group": "I4/mmm", "property": "orbital make-up of the electronic states", "method": {"name": "r²SCAN, with Löwdin's projections of the states", "program": "our DFT code", "known_error": "In our tests on 61 crystals, our DFT code and VASP agreed within 0.05 eV on a centre and 1 point on a share nine times in ten, but another choice of orbitals often changes a share by 10 to 60% of itself, and typically moves a centre by 0.1 eV, or by 0.3 for an early metal's d and 0.7 for a metal's p."}, "notes": ["Our DFT code projects the states on free atoms' orbitals, made orthogonal by Löwdin's method, and our own script averages over energy, so counts and shares are approximate.", "A shell's centre is the mean energy of the middle 80% of its filled states, over all its element's atoms, and its marks are the means around their 10% and 90% points. Its count includes its share of the bonds, so a formally empty shell has one too.", "Energies are from the Fermi level, and states are counted down to −12 eV, or −17 for Pa 6d and P 3p. A shell may have gaps between its marks, so its centre is a mean and needn't be a level. Weight in a distant band can pull a mark far out, and the centre too.", "In reality the 5f states of Pa are much changed by spin–orbit coupling and by correlation, which are left out, so their figures are only a rough guide.", "Densities of states are of both spins, and are converged to about 5%, except beside narrow peaks and in dips. Those at the Fermi level are averaged over about 0.1 eV, so beside a steep edge they take in its tail.", "The rest of the states lies in shells that aren't named, such as most elements' outer s, or in no orbital, as between the atoms. Most metals' empty p shells aren't projected on, so their neighbours' counts and shares take in part of that weight.", "The d shell of Pa is wide enough to take in part of the neighbours' states, so its weight in the filled states and at the Fermi level can be too high.", "The remaining notes are on the crystal's structure and ground state.", "Few compounds of Pa have been made, so a missing competing phase is likelier than usual.", "DFT can miss strong correlation in the 5f bands of protactinium, so the real states at the Fermi level may be quite different."], "structure": {"cell": {"a": 3.9, "c": 18.463}, "sites": [["Pa", "4e", 0, 0, 0.1115], ["Pd", "4d", 0, 0.5, 0.25], ["P", "4c", 0, 0.5, 0], ["P", "4e", 0, 0, 0.3403]], "relaxed_in": "r²SCAN", "starting_structure": "a calculated one from the Alexandria database"}, "values": {"filled_shells": {"Pa 6d": {"electrons_per_atom": 3.0, "centre_eV": null, "lower_mark_eV": null, "upper_mark_eV": -1.1}, "Pa 5f": {"electrons_per_atom": 1.8, "centre_eV": -1.58, "lower_mark_eV": -4.8, "upper_mark_eV": -0.2}, "Pd 4d": {"electrons_per_atom": 9.2, "centre_eV": -3.43, "lower_mark_eV": -5.4, "upper_mark_eV": -1.2}, "P 3p": {"electrons_per_atom": 3.3, "centre_eV": -3.57, "lower_mark_eV": -6.0, "upper_mark_eV": -0.9}}, "states_at_the_fermi_level_per_eV_per_atom": 0.3, "mean_states_per_eV_per_atom_in_ranges_from_the_fermi_level": {"−1.5 to 0 eV": 0.66, "−0.3 to 0 eV": 0.48, "0 to 0.3 eV": 0.33, "0 to 1.5 eV": 1.63}, "shares_at_the_fermi_level_percent": {"Pa 5f": 53, "P 3p": 23, "Pd 4d": 11, "Pa 6d": 8, "the rest": 5}, "states_at_the_fermi_level_per_eV_per_atom_of_its_element": {"Pa 6d": 0.089, "Pa 5f": 0.63, "Pd 4d": 0.13, "P 3p": 0.14}}, "ground_state": {"method": "r²SCAN", "program": "our DFT code", "energy_above_hull_meV_per_atom": 0, "magnetic_order": "none"}, "notes_on_the_results": {"notes": ["Part of Pa 6d lies far down, among the s bands, which pull its lower mark down to −10.9 eV, and can pull its centre too, which comes out at −4.50 eV, so neither is given as a value.", "Within 1.5 eV of the Fermi level the density of states, per eV and atom and averaged over about 0.1 eV, is highest (3.58) at +1.15 eV. Within 1.5 eV of the Fermi level it is lowest (0.29) at +0.05 eV."]}, "run_times": {"this_property": ["Our DFT code, r²SCAN single point with density of states (8 atoms, 9×9×9 k-mesh, 17×17×17 k-mesh for the density of states): 29 s on 16 vCPUs (Intel Xeon)."]}}